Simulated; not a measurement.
{"formula": "CsZnScF6", "space_group": "Imma", "property": "spin–orbit splittings at the band edges", "method": {"name": "r²SCAN with spin–orbit coupling", "program": "dft", "known_error": "In our tests on 11 semiconductors with no atom heavier than tellurium, r²SCAN's split-off energies were typically 5% under the measured ones (in Carrier and Wei, arXiv:cond-mat/0403409), while its gaps are usually too narrow, and its spin splittings have had only one test against measurement (Sakano et al., arXiv:1205.3005)."}, "notes": ["The bands, and so the gap, were made self-consistent with spin–orbit coupling, with no atom moved.", "The crystal has an inversion, which with time reversal keeps every level twofold, so no band's spins are split.", "Coordinates of k are in the reciprocal axes of the conventional cell.", "The remaining notes are on the crystal's structure and ground state.", "The gap of a halide in r²SCAN is typically 25 to 35% too narrow, by our tests."], "values": {"r²SCAN_gap_without_the_coupling_eV": 5.6, "r²SCAN_gap_with_the_coupling_eV": 5.6, "valence_top_at": "zone-boundary point k = (0, 0, 1)", "conduction_bottom_at": "Γ", "valence_spin_splitting_meV": 0, "valence_spin_splitting_coefficient_α_eV_Å": 0, "conduction_spin_splitting_meV": 0, "conduction_spin_splitting_coefficient_α_eV_Å": 0}, "structure": {"cell": {"a": 7.388, "b": 7.639, "c": 10.675}, "sites": [["Cs", "4e", 0, 0.25, 0.6023], ["Zn", "4c", 0.25, 0.25, 0.25], ["Sc", "4a", 0, 0, 0], ["F", "4e", 0, 0.25, 0.3141], ["F", "4e", 0, 0.25, 0.9319], ["F", "16j", 0.1964, 0.0573, 0.1217]], "relaxed_in": "r²SCAN", "starting_structure": "a calculated one from the Alexandria database"}, "ground_state": {"method": "r²SCAN", "program": "dft", "energy_above_hull_meV_per_atom": 0, "magnetic_order": "none"}, "notes_on_the_results": {"notes": ["Without the coupling, neither edge is a threefold level that lies clear of the other bands, so no split-off energy is given."]}, "run_times": {"this_property": ["r²SCAN+SOC single point with band energies (18 atoms, 3×3×3 k-mesh, with a search for the band edges over many further k-points): 8 s on 16 vCPUs (Intel Xeon)."]}}